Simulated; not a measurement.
{"formula": "Zr2CuAl4", "space_group": "Cmcm", "property": "plasma frequency and Fermi velocity", "method": {"name": "r²SCAN", "program": "The DFT code and BoltzTraP2 26.3.1", "known_error": "In our tests on 28 metals, its plasma frequencies missed the measured ones by 13% in the median and were mostly too high, most of all in the magnets Fe and FeSn, at 1.7 and 2.6 times the measured."}, "notes": ["BoltzTraP2 interpolated the bands from 1045 irreducible k-points. The sums over the Fermi surface are at 300 K, without spin–orbit coupling. The plasma frequency is Drude's, unscreened. All electrons are taken to have one mean free path λ, which isn't calculated. Correlations that make electrons heavier are left out."], "structure": {"cell": {"a": 6.76, "b": 17.76, "c": 3.984}, "sites": [["Zr", "4c", 0, 0.0746, 0.25], ["Zr", "4c", 0, 0.644, 0.25], ["Cu", "4c", 0, 0.2363, 0.25], ["Al", "8g", 0.1922, 0.8094, 0.25], ["Al", "8g", 0.1992, 0.4534, 0.25]], "relaxed_in": "r²SCAN", "starting_structure": "a calculated one from the Alexandria database"}, "values": {"plasma_frequency_eV": 2.7, "rms_fermi_velocity_1e5_m_per_s": 3.2, "resistivity_times_mean_free_path_1e-16_ohm_m2": 23.1, "lowest_plasma_frequency_eV": 2.59, "highest_plasma_frequency_eV": 2.76, "resistivity_times_mean_free_path_along_best_axis_1e-16_ohm_m2": 22.3, "resistivity_times_mean_free_path_along_worst_axis_1e-16_ohm_m2": 24.6}, "ground_state": {"method": "r²SCAN", "program": "dft", "energy_above_hull_meV_per_atom": 57, "magnetic_order": "none"}, "notes_on_the_results": {"notes": ["The plasma frequency is 2.76 eV along c, 2.74 along b and 2.59 along a, with a root mean square of 2.70. On their own k-mesh, these sums have 0.46 states per eV and atom at the Fermi level.", "The resistivity times λ is 22.3 × 10⁻¹⁶ Ω m² along c, 22.6 along b and 24.6 along a, with a harmonic mean of 23.1."]}, "run_times": {"this_property": ["r²SCAN single point with band energies, 7 runs (14 atoms, 200 k-points): from 10 s (bands at 161 k-points) to 30 s (bands at 1,045 k-points) on 16 vCPUs (AMD EPYC), summing to 1.8 min.", "BoltzTraP2, band interpolation and Boltzmann transport, 4 runs (14 atoms, 7 bands): from 3 s (65 irreducible k-points) to 8 s (1,045 irreducible k-points) on 4 vCPUs (AMD EPYC), summing to 17 s.", "Together these used 30 vCPU-minutes."]}}